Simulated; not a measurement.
{"material": "amorphous SiO₂/largely crystalline HfO₂ with an oxide layer of 75% Lu and 25% Ca", "family": "dipole layers between amorphous silica and largely crystalline hafnia", "design": {"dopant": "Ca", "codopant": "Lu", "share": 75}, "added_cations_1e14_per_cm2": {"Ca": 1.81, "Lu": 5.44}, "method": "Learned potentials made this structure. NEP89 quenched the two films, and PET-MAD relaxed them, and then, with every mass set to 25 u, melted the middle of the stack at 5000 K, held it at 3200 K for 4.5 ps, cooled it to 1400 K in 9 ps and then to 100 K, and relaxed it. r²SCAN at 500 eV (PAW, Γ point, dipole correction) then relaxed it for up to 12 steps, towards 0.12 eV/Å. Atoms tagged 0 stayed where the potentials put them, and those tagged 2 moved as one body. The undoped stacks' and crystalline oxides' values were calculated beforehand in the DFT code, with the same PAW files. A threshold shift is the vacuum step of a blank, which is the same stack with a layer of HfO₂, less this stack's.", "check_against_measurements": "This method missed its check: for six elements, differences between mean shifts were 0.32 V off, where 0.25 was allowed and predicting no change gives 0.44. That supports a large change's direction, and not its size. The other quantities are unchecked. No measured shift was compared for Ca. No measured shift was compared for Lu.", "limits": "There is no silicon channel, gate metal or fixed charge, and the layer was put at the interface by hand. The potentials have no explicit long-range electrostatics. PET-MAD's energies favour large dipoles more than r²SCAN's do, so it probably exaggerates differences between layers. The slab's free faces can set its gap. The melt's height is fixed by an assumed volume for each oxide, which the added thickness mostly repeats.", "note": "This is one small glass. Its step scatters from glass to glass by 0.6 to 1.2 V, depending on the layer, so only the mean of many is a prediction. A state's shares are as the DFT code divides it among the atoms, and another division would give other shares.", "zero_of_the_shifts": "The blank only adds HfO₂ to HfO₂, which should shift nothing, yet its vacuum step lies 0.26 ± 0.05 V from that of the stack with no layer, for an unknown cause. So the zero of these shifts is unsure by about that much, and those from the blank were mostly more negative than the measured ones.", "threshold_shift_of_all_cells_V": {"mean": -0.442, "standard_error": 0.078, "cells": 128, "mean_from_the_stack_with_no_layer": -0.178}, "r2SCAN": {"vacuum_step_hafnia_less_silica_eV": -0.931, "slab_gap_eV": 3.801, "highest_filled_state_shares": {"O": 0.9, "Si": 0.0, "Hf": 0.03, "Ca": 0.0, "Lu": 0.06}, "lowest_empty_state_shares": {"O": 0.4, "Si": 0.0, "Hf": 0.6, "Ca": 0.0, "Lu": 0.0}, "threshold_shift_V": -0.743, "largest_force_left_eV_per_angstrom": 0.077, "dopants": {"Ca": {"effective_coordination_number": 3.62, "oxygen_bond_angstrom": 2.266, "share_of_its_oxygens_on_Si": 0.78, "share_of_its_oxygens_on_Hf": 0.11}, "Lu": {"effective_coordination_number": 4.94, "oxygen_bond_angstrom": 2.22, "share_of_its_oxygens_on_Si": 0.35, "share_of_its_oxygens_on_Hf": 0.55}}, "Si_O_Si_bridges": 44, "oxygens_on_one_Si": 8, "O_O_bonds": 0}, "structure_from_the_learned_potentials": {"cell_angstrom": [10.5, 10.5, 29.0], "elements": "O O O Si O O O Si Si Si O O O O Si O O O O O O O O O O Si Si O O O Si Si O Si O O Si O O O Si Si Si O Si O O Si O O O O O O O O Si O Si O O Si Si O Si O Si Si O Si O O O Hf O O Hf O O Hf O O O Hf O O Hf Hf Hf O O Hf Hf O O O Hf Hf O O O O O O O Hf O Hf Hf Hf O O O O O O O Hf O O Hf O O Hf O Hf O O O Hf Hf O Hf O O O O O O O O Hf Hf O O Ca O O Lu O O O O O O Lu Ca O Lu Lu Lu O Lu", "tags": "1001110110101101100000101001101011100010000010100111001000101100001101112212211111121222211122112122221221111212122211112211211111112121122221211111111111111111111", "positions_angstrom": [[6.171, 8.882, 13.31], [8.244, 7.063, 5.184], [1.873, 1.411, 7.004], [3.277, 6.246, 13.937], [2.014, 5.996, 12.909], [2.229, 6.377, 10.262], [1.326, 9.439, 7.273], [6.822, 6.389, 10.756], [9.83, 2.54, 9.686], [7.905, 9.722, 8.48], [3.755, 4.798, 14.514], [9.821, 8.393, 6.462], [7.046, 9.766, 9.783], [1.839, 2.771, 13.062], [4.308, 3.884, 6.393], [2.051, 0.561, 11.753], [5.864, 2.9, 10.111], [9.495, 9.501, 8.809], [7.973, 9.884, 5.269], [5.726, 4.216, 5.669], [7.394, 2.097, 5.537], [3.8, 10.243, 7.498], [10.182, 1.204, 12.736], [7.485, 3.846, 7.586], [7.32, 5.895, 9.295], [7.238, 3.66, 5.973], [0.405, 1.994, 6.753], [0.66, 2.572, 10.63], [7.434, 0.842, 12.546], [1.698, 5.361, 7.74], [5.167, 8.19, 12.256], [2.68, 9.256, 8.12], [3.94, 4.068, 10.698], [2.691, 9.685, 11.274], [8.898, 1.42, 10.452], [7.784, 0.582, 7.599], [1.443, 4.853, 6.209], [3.001, 4.612, 5.698], [6.333, 5.083, 11.629], [8.394, 4.509, 5.194], [8.338, 4.94, 8.444], [3.43, 1.327, 7.393], [1.965, 6.646, 8.679], [0.536, 7.417, 8.736], [9.214, 7.847, 12.217], [4.382, 4.26, 7.997], [9.191, 4.048, 9.534], [0.031, 8.687, 7.865], [7.431, 8.528, 7.441], [2.498, 9.636, 9.678], [4.281, 9.53, 11.675], [7.996, 7.062, 11.578], [0.649, 3.451, 6.116], [0.347, 5.81, 5.406], [9.168, 7.792, 13.824], [4.195, 2.248, 6.306], [9.213, 5.822, 5.721], [9.158, 5.789, 7.348], [5.388, 3.782, 11.503], [9.852, 1.128, 5.873], [1.962, 8.457, 12.019], [1.084, 1.858, 12.045], [8.248, 0.815, 6.045], [3.086, 7.684, 8.06], [8.273, 8.459, 6.026], [10.147, 2.132, 8.148], [1.555, 6.89, 11.663], [4.438, 3.326, 9.321], [3.798, 1.894, 8.865], [8.864, 0.566, 11.891], [2.245, 7.883, 17.835], [5.649, 7.5, 10.84], [9.22, 1.145, 21.54], [5.296, 9.982, 22.241], [5.425, 2.988, 12.884], [4.022, 2.839, 23.438], [5.495, 6.302, 21.928], [2.365, 4.711, 18.036], [10.006, 6.036, 19.871], [3.9, 4.303, 19.314], [4.801, 6.204, 19.574], [10.288, 2.609, 19.702], [6.368, 6.222, 15.643], [2.916, 7.865, 23.184], [4.786, 8.098, 17.74], [1.128, 4.515, 21.745], [5.389, 2.769, 21.898], [7.85, 1.102, 23.076], [0.458, 6.511, 21.728], [7.806, 9.642, 19.471], [2.162, 0.932, 17.895], [8.745, 1.029, 19.138], [2.676, 4.518, 23.047], [3.476, 9.82, 23.633], [9.013, 3.996, 21.314], [7.247, 7.091, 20.868], [0.057, 2.713, 22.005], [3.561, 0.936, 19.402], [6.095, 8.251, 22.73], [6.944, 6.09, 23.425], [3.882, 4.422, 21.402], [6.41, 4.488, 21.521], [2.956, 7.367, 15.024], [8.81, 9.623, 23.038], [1.221, 8.46, 22.275], [1.095, 2.757, 18.01], [7.684, 2.829, 18.885], [6.191, 9.691, 18.096], [8.968, 4.312, 19.298], [8.071, 7.724, 22.599], [4.85, 0.792, 17.842], [9.218, 2.772, 23.558], [5.073, 2.634, 19.638], [1.545, 2.848, 23.61], [1.646, 6.274, 23.489], [1.2, 0.856, 22.07], [7.418, 0.773, 17.532], [8.532, 7.645, 19.248], [10.328, 4.508, 17.831], [2.428, 9.688, 19.648], [10.307, 9.952, 21.476], [3.949, 7.892, 21.526], [10.325, 10.224, 19.572], [6.111, 2.436, 17.501], [6.233, 0.159, 23.816], [6.021, 6.354, 17.595], [5.805, 9.682, 15.892], [2.534, 2.716, 19.58], [10.025, 1.187, 17.603], [3.583, 8.007, 19.468], [1.005, 6.257, 18.397], [0.999, 2.595, 15.968], [7.982, 4.416, 22.923], [10.199, 7.913, 18.071], [6.513, 1.041, 21.511], [1.974, 6.678, 20.117], [9.546, 8.082, 21.103], [6.743, 2.855, 23.406], [9.374, 6.148, 22.935], [3.899, 1.043, 21.562], [4.101, 6.13, 23.447], [1.047, 9.642, 17.987], [2.775, 1.238, 23.209], [1.354, 9.669, 16.031], [7.703, 5.792, 18.575], [5.958, 0.669, 10.819], [10.461, 7.015, 11.589], [3.626, 0.39, 14.547], [2.809, 2.508, 14.863], [7.425, 2.939, 15.86], [4.952, 2.446, 15.666], [7.366, 8.05, 17.483], [5.297, 4.391, 17.617], [5.031, 9.647, 19.899], [4.404, 6.949, 12.952], [3.475, 9.136, 15.913], [0.167, 9.499, 14.215], [8.71, 10.259, 15.1], [9.173, 1.671, 15.772], [7.452, 8.409, 15.114], [5.674, 0.675, 14.404], [9.328, 9.468, 11.851], [5.824, 4.235, 14.832]]}, "structure_after_r2SCAN": {"cell_angstrom": [10.5, 10.5, 29.0], "elements": "O O O Si O O O Si Si Si O O O O Si O O O O O O O O O O Si Si O O O Si Si O Si O O Si O O O Si Si Si O Si O O Si O O O O O O O O Si O Si O O Si Si O Si O Si Si O Si O O O Hf O O Hf O O Hf O O O Hf O O Hf Hf Hf O O Hf Hf O O O Hf Hf O O O O O O O Hf O Hf Hf Hf O O O O O O O Hf O O Hf O O Hf O Hf O O O Hf Hf O Hf O O O O O O O O Hf Hf O O Ca O O Lu O O O O O O Lu Ca O Lu Lu Lu O Lu", "tags": "1001110110101101100000101001101011100010000010100111001000101100001101112212211111121222211122112122221221111212122211112211211111112121122221211111111111111111111", "positions_angstrom": [[6.26, 8.907, 12.983], [8.244, 7.063, 5.184], [1.873, 1.411, 7.004], [3.305, 6.526, 13.778], [1.94, 6.166, 12.928], [2.243, 6.392, 10.259], [1.326, 9.439, 7.273], [6.848, 6.515, 10.633], [9.861, 2.602, 9.654], [7.905, 9.722, 8.48], [3.878, 5.132, 14.373], [9.821, 8.393, 6.462], [7.048, 9.83, 9.781], [2.022, 2.993, 12.79], [4.308, 3.884, 6.393], [2.006, 0.601, 11.768], [5.887, 2.934, 10.102], [9.495, 9.501, 8.809], [7.973, 9.884, 5.269], [5.726, 4.216, 5.669], [7.394, 2.097, 5.537], [3.8, 10.243, 7.498], [10.248, 1.483, 12.703], [7.485, 3.846, 7.586], [7.327, 5.932, 9.215], [7.238, 3.66, 5.973], [0.405, 1.994, 6.753], [0.747, 2.625, 10.498], [7.523, 1.03, 12.565], [1.698, 5.361, 7.74], [5.187, 8.271, 11.998], [2.68, 9.256, 8.12], [3.981, 4.147, 10.655], [2.656, 9.762, 11.209], [8.92, 1.534, 10.449], [7.784, 0.582, 7.599], [1.443, 4.853, 6.209], [3.001, 4.612, 5.698], [6.393, 5.222, 11.554], [8.394, 4.509, 5.194], [8.338, 4.94, 8.444], [3.43, 1.327, 7.393], [1.965, 6.646, 8.679], [0.536, 7.417, 8.736], [9.253, 8.011, 12.062], [4.382, 4.26, 7.997], [9.219, 4.102, 9.53], [0.031, 8.687, 7.865], [7.431, 8.528, 7.441], [2.392, 9.713, 9.633], [4.254, 9.59, 11.489], [8.004, 7.274, 11.408], [0.649, 3.451, 6.116], [0.347, 5.81, 5.406], [9.287, 7.948, 13.66], [4.195, 2.248, 6.306], [9.213, 5.822, 5.721], [9.158, 5.789, 7.348], [5.443, 3.92, 11.436], [9.852, 1.128, 5.873], [1.924, 8.543, 11.959], [1.176, 2.007, 11.942], [8.248, 0.815, 6.045], [3.086, 7.684, 8.06], [8.273, 8.459, 6.026], [10.147, 2.132, 8.148], [1.526, 6.971, 11.608], [4.447, 3.327, 9.315], [3.798, 1.894, 8.865], [8.953, 0.741, 11.9], [2.592, 8.505, 17.42], [5.633, 7.563, 10.582], [9.574, 1.748, 21.12], [5.65, 10.585, 21.82], [5.484, 3.202, 12.851], [4.376, 3.442, 23.018], [5.849, 6.905, 21.508], [2.719, 5.329, 17.608], [10.37, 6.638, 19.449], [4.212, 4.909, 18.9], [5.144, 6.791, 19.163], [10.633, 3.191, 19.257], [6.577, 6.785, 15.327], [3.27, 8.468, 22.764], [5.114, 8.667, 17.36], [1.482, 5.118, 21.325], [5.743, 3.372, 21.478], [8.203, 1.705, 22.656], [0.812, 7.114, 21.308], [8.188, 10.222, 19.075], [2.504, 1.55, 17.474], [9.107, 1.612, 18.72], [3.029, 5.121, 22.627], [3.83, 10.423, 23.213], [9.373, 4.595, 20.896], [7.602, 7.687, 20.447], [0.411, 3.316, 21.585], [3.862, 1.528, 19.011], [6.449, 8.854, 22.31], [7.298, 6.693, 23.005], [4.236, 5.025, 20.982], [6.764, 5.091, 21.101], [3.105, 7.779, 14.745], [9.164, 10.226, 22.618], [1.575, 9.063, 21.855], [1.409, 3.368, 17.576], [8.056, 3.428, 18.455], [6.546, 10.243, 17.737], [9.332, 4.908, 18.884], [8.424, 8.327, 22.179], [5.19, 1.314, 17.527], [9.572, 3.375, 23.137], [5.413, 3.238, 19.216], [1.898, 3.451, 23.19], [2.0, 6.877, 23.069], [1.554, 1.459, 21.649], [7.724, 1.346, 17.168], [8.911, 8.226, 18.844], [10.678, 5.126, 17.41], [2.762, 10.294, 19.234], [10.661, 10.555, 21.056], [4.303, 8.495, 21.106], [10.691, 10.826, 19.16], [6.392, 2.962, 17.246], [6.587, 0.762, 23.396], [6.349, 6.929, 17.305], [6.129, 10.205, 15.569], [2.873, 3.327, 19.161], [10.352, 1.705, 17.16], [3.915, 8.614, 19.07], [1.36, 6.87, 17.964], [1.261, 3.144, 15.586], [8.336, 5.019, 22.503], [10.551, 8.518, 17.637], [6.867, 1.644, 21.091], [2.334, 7.266, 19.69], [9.907, 8.681, 20.687], [7.097, 3.458, 22.986], [9.728, 6.751, 22.515], [4.253, 1.646, 21.142], [4.454, 6.733, 23.027], [1.387, 10.266, 17.557], [3.129, 1.842, 22.788], [1.738, 10.259, 15.605], [8.069, 6.361, 18.191], [5.978, 0.685, 10.909], [10.447, 7.115, 11.421], [4.042, 0.891, 14.227], [3.094, 2.882, 14.57], [7.588, 3.208, 15.281], [5.106, 3.022, 15.584], [7.688, 8.585, 17.133], [5.674, 4.977, 17.213], [5.389, 10.202, 19.534], [4.354, 7.051, 12.634], [3.843, 9.598, 15.501], [0.425, 9.581, 14.019], [9.056, 10.545, 14.826], [9.488, 2.033, 15.282], [7.594, 8.813, 14.778], [6.074, 1.445, 14.324], [9.412, 9.658, 11.769], [5.997, 4.778, 14.694]]}, "run_times": ["melt and quench of 2 cells with the learned potential PET-MAD, 64 runs (163 atoms): 2,431 to 6,362 s each on 4 vCPUs (AMD EPYC, Intel Xeon).", "r²SCAN relaxation, 128 runs (163 atoms): 152 to 1,458 s each on 16 vCPUs (AMD EPYC, Intel Xeon).", "HSE06 single point, 4 runs (163 atoms): 861 to 1,273 s each on 16 vCPUs (AMD EPYC, Intel Xeon)."]}